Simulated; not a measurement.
{"formula": "Co3GeN", "space_group": "Cmcm", "property": "orbital make-up of the electronic states", "method": {"name": "r²SCAN, with Löwdin's projections of the states", "program": "our DFT code", "known_error": "In our tests on 61 crystals, our DFT code and VASP agreed within 0.05 eV on a centre and 1 point on a share nine times in ten, but another choice of orbitals often changes a share by 10 to 60% of itself, and typically moves a centre by 0.1 eV, or by 0.3 for an early metal's d and 0.7 for a metal's p."}, "notes": ["Our DFT code projects the states on free atoms' orbitals, made orthogonal by Löwdin's method, and our own script averages over energy, so counts and shares are approximate.", "A shell's centre is the mean energy of the middle 80% of its filled states, over all its element's atoms, and its marks are the means around their 10% and 90% points. Its count includes its share of the bonds, so a formally empty shell has one too.", "What a shell has below the lowest energy that is counted, as in the 2s bands of N, O and F, is left out, so its count can be short.", "Energies are from the Fermi level, and states are counted down to −12 eV, or −17 for Ge 4s. A shell may have gaps between its marks, so its centre is a mean and needn't be a level. Weight in a distant band can pull a mark far out, and the centre too.", "Densities of states are of both spins, and are converged to about 5%, except beside narrow peaks and in dips. Those at the Fermi level are averaged over about 0.1 eV, so beside a steep edge they take in its tail.", "The rest of the states lies in shells that aren't named, such as most elements' outer s, or in no orbital, as between the atoms. Most metals' empty p shells aren't projected on, so their neighbours' counts and shares take in part of that weight.", "The remaining notes are on the crystal's structure and ground state.", "r²SCAN can give a metal moments that are too large, or that the real one lacks, and can choose the wrong order.", "r²SCAN puts the magnetic metals Cr, Fe and Co too low in energy beside many of their compounds, so this crystal's energy above the hull may be too high."], "caution": "The crystal's structure or ground state is in some doubt; see the notes after the results.", "structure": {"cell": {"a": 2.738, "b": 10.195, "c": 7.367}, "sites": [["Co", "4c", 0, 0.0283, 0.25], ["Co", "8f", 0, 0.3658, 0.0293], ["Ge", "4c", 0, 0.7479, 0.25], ["N", "4a", 0, 0, 0]], "relaxed_in": "r²SCAN", "starting_structure": "a calculated one from the Open Quantum Materials Database"}, "values": {"filled_shells": {"Co 3d": {"electrons_per_atom": 7.8, "centre_eV": -2.16, "lower_mark_eV": -5.2, "upper_mark_eV": -0.6}, "Ge 4s": {"electrons_per_atom": 1.4, "centre_eV": -10.07, "lower_mark_eV": -12.1, "upper_mark_eV": -5.2}, "Ge 4p": {"electrons_per_atom": 3.0, "centre_eV": -4.73, "lower_mark_eV": -8.3, "upper_mark_eV": -2.0}, "N 2p": {"electrons_per_atom": 4.2, "centre_eV": -6.54, "lower_mark_eV": -8.1, "upper_mark_eV": -2.8}}, "states_at_the_fermi_level_per_eV_per_atom": 0.28, "mean_states_per_eV_per_atom_in_ranges_from_the_fermi_level": {"−1.5 to 0 eV": 1.31, "−0.3 to 0 eV": 0.47, "0 to 0.3 eV": 0.22, "0 to 1.5 eV": 0.57}, "shares_at_the_fermi_level_percent": {"Co 3d": 81, "N 2p": 11, "Ge 4p": 4, "Ge 4s": 1, "the rest": 4}, "states_at_the_fermi_level_per_eV_per_atom_of_its_element": {"Co 3d": 0.38, "Ge 4s": 0.01, "Ge 4p": 0.05, "N 2p": 0.16}}, "ground_state": {"method": "r²SCAN", "program": "our DFT code", "energy_above_hull_meV_per_atom": 123, "magnetic_order": "ferrimagnetic"}, "notes_on_the_results": {"notes": ["Within 1.5 eV of the Fermi level the density of states, per eV and atom and averaged over about 0.1 eV, is highest (1.83) at −0.95 eV. It stays above half of that from −2.12 to −0.38 eV, which reaches beyond those 1.5 eV. Within 1.5 eV of the Fermi level it is lowest (0.22) at +0.15 eV.", "The remaining notes are on the crystal's structure and ground state.", "In its magnetic order, a distortion shifts atoms by up to 0.04 Å, which is averaged out in the structure that is given."]}, "run_times": {"this_property": ["Our DFT code, r²SCAN single point with density of states (10 atoms, 845 k-points, 5,625-point k-mesh for the density of states, spin-polarised): 1.9 min on 16 vCPUs (AMD EPYC)."]}}